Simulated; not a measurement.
{"formula": "HgCl2", "space_group": "Pnma", "property": "relaxed structure and ground state", "method": {"name": "BLYP", "program": "dft", "in_general": "The crystal is relaxed with density functional theory in a plane-wave PAW code, using BLYP, a GGA functional, with spin. DFT starts from a learned potential's guess (PET-MAD or PET-OMat) where that lies near the starting structure, and from the starting structure too where the guess goes far. A few collinear magnetic orders are tried wherever a moment survives, and the relaxation keeps the starting symmetry unless such an order lowers it. All this is at 0 K, for perfectly ordered crystals, without zero-point energy, spin–orbit coupling, a Hubbard U or long-range dispersion forces."}, "caution": "Some of these results are doubtful; see the notes after them.", "values": {"volume_Å3_per_atom": 63.88, "density_g_per_cm3": 2.35, "formation_energy_eV_per_atom": -0.555, "band_gap_eV": 3.27, "least_direct_gap_eV": 3.27, "magnetic_order": "none"}, "structure": {"cell": {"a": 24.055, "b": 7.266, "c": 4.386}, "sites": [["Hg", "4c", 0.1924, 0.25, -0.0073], ["Cl", "4c", 0.2702, 0.25, 0.3142], ["Cl", "4c", 0.6166, 0.25, 0.8354]], "relaxed_in": "BLYP", "starting_structure": "a measured one from the Crystallography Open Database", "before_relaxation": {"space_group": "Pnma", "cell": {"a": 12.735, "b": 5.963, "c": 4.325}, "sites": [["Hg", "4c", 0.126, 0.25, 0.05], ["Cl", "4c", 0.255, 0.25, 0.406], ["Cl", "4c", 0.496, 0.25, 0.806]]}}, "measured": ["The calculation began from the structure of COD 9009212 (Wyckoff, Crystal Structures, volume 1, 1963)."], "notes_on_the_results": {"notes": ["Relaxed HgCl₂: space group Pnma, 12 atoms in the primitive cell, 63.88 Å³ per atom, 2.35 g/cm³", "Neighbours: Hg has 2 Cl at 2.32 and 2.34 Å (179° apart) [2 more Cl at 3.47 to 3.52 Å]. Cl1 has 1 Hg at 2.34 Å. Cl2 has 1 Hg at 2.32 Å.", "The strongest bonds, judged by their lengths, form separate HgCl₂ groups, and the shortest contact between those is Hg–Cl at 3.47 Å.", "DFT ends in this structure from the starting structure.", "Formation energy: −0.555 eV per atom, from solid Hg (space group R-3m) and Cl₂ molecules.", "Magnetism: no moments survive from a start with parallel spins.", "Band gap (BLYP): 3.27 eV, direct, at Γ."], "on_the_method": {"caveats": ["Its layers, chains or molecules are all but unbound in this functional, so its volume probably depends on where the relaxation stopped."]}}, "run_times": {"this_calculation": ["BLYP single point, 2 runs (12 atoms, spin-polarised): 20 s (24 k-points) and 20 s (36 k-points) on 4 vCPUs.", "BLYP relaxation, unconverged (12 atoms, 24 k-points, 30 steps): 5.2 min on 4 vCPUs (AMD EPYC).", "BLYP relaxation, 7 runs (12 atoms): from 12 s (15 k-points, 2 steps) to 2.9 min (16 k-points, 20 steps) on 4 vCPUs, summing to 8.3 min.", "BLYP relaxation, 2 runs (12 atoms, 56 k-points, 2 steps): 12 to 13 s each on 16 vCPUs.", "BLYP single point with band energies (12 atoms, 18 k-points, bands at 57 k-points): 7 s on 16 vCPUs (AMD EPYC).", "BLYP single point with band energies, 2 runs (12 atoms, 18 k-points): 10 s (bands at 11 k-points) and 16 s (bands at 6 k-points) on 4 vCPUs.", "Together these used 67 vCPU-minutes."]}}